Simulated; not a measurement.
{"formula": "K4CeAc3S8", "space_group": "R-3m", "property": "electric field gradients and quadrupole couplings", "method": {"name": "r²SCAN+rVV10", "program": "dft", "known_error": "In our tests on 74 crystals, none a known magnet or with a U, 83 quadrupole couplings lay typically 10% from the measured ones, but small ones can be far off, and in four salts with nearly degenerate d orbitals Fe's Mössbauer splittings were mostly 1.6 to 3 times too large."}, "notes": ["The gradients are for atoms at rest. Vzz is the tensor's principal value of largest size. A coupling is the size of eQVzz/h, for the isotope's tabulated quadrupole moment Q (Stone, IAEA, INDC(NDS)-0833, 2021). A site's number counts its element's sites in the structure's order.", "Spin–orbit coupling is left out, which can move the gradients at and beside Ce. In our tests it moved some heavy elements' by next to nothing, and Bi's in Bi₂Se₃ by over half.", "We haven't compared a gradient at Ac with measurement, so the known error doesn't cover it.", "The gradients are those of the magnetic state, whose order, uneven filling of the orbitals or slight distortion can give a site a gradient or an asymmetry that the structure's symmetry forbids. Where it makes a site's atoms differ, the largest is given. An NQR line leaves out the hyperfine field of that order, which would split it.", "The remaining notes are on the crystal's structure and ground state.", "r²SCAN leaves the 4f electron of trivalent Ce at the Fermi level, which can make an insulator a metal. A partly filled 4f shell has several states in r²SCAN, and a calculation can end in one that is up to 0.1 eV per atom above the lowest.", "r²SCAN+rVV10 can choose the wrong magnetic order, or give one to a crystal that really has none."], "caution": "The crystal's structure or ground state is in some doubt; see the notes after the results.", "values": {"sites": {"K1": {"Vzz_1e21_V_per_m2": -0.54, "asymmetry": 0.0, "Vzz_axis": "along c", "isotope": "39K", "quadrupole_coupling_size_MHz": 0.79, "highest_NQR_line_MHz": 0.395}, "K2": {"Vzz_1e21_V_per_m2": -0.87, "asymmetry": 0.38, "Vzz_axis": "at 47° to its shortest bond (to S)", "isotope": "39K", "quadrupole_coupling_size_MHz": 1.27, "highest_NQR_line_MHz": 0.652}, "Ce": {"Vzz_1e21_V_per_m2": null}, "Ac": {"Vzz_1e21_V_per_m2": 14.8, "asymmetry": 0.26}, "S1": {"Vzz_1e21_V_per_m2": 0.57, "asymmetry": 0.0, "isotope": "33S", "quadrupole_coupling_size_MHz": 0.961, "highest_NQR_line_MHz": 0.481}, "S2": {"Vzz_1e21_V_per_m2": 0.97, "asymmetry": 0.39, "isotope": "33S", "quadrupole_coupling_size_MHz": 1.62, "highest_NQR_line_MHz": 0.83}}}, "structure": {"cell": {"a": 8.728, "c": 21.837}, "sites": [["K", "3a", 0, 0, 0], ["K", "9e", 0.5, 0, 0], ["Ce", "3b", 0, 0, 0.5], ["Ac", "9d", 0.5, 0, 0.5], ["S", "6c", 0, 0, 0.24], ["S", "18h", 0.1622, 0.8378, 0.5716]], "relaxed_in": "r²SCAN+rVV10", "starting_structure": "a calculated one from the Alexandria database"}, "ground_state": {"method": "r²SCAN+rVV10", "program": "dft", "energy_above_hull_meV_per_atom": 5, "magnetic_order": "ferromagnetic", "kind_of_order_is_decided_in_this_method": false}, "notes_on_the_results": {"notes": ["In 10²¹ V/m², Vzz comes out as +4.12 (asymmetry 0.00) at Ce. That isn't given as a value, since the f shell may be partly filled, and this calculation can't be relied on for which of its orbitals are filled.", "The remaining notes are on the crystal's structure and ground state.", "The magnetic order is undecided, since the lowest states are too close to rank with confidence. The spins lie 8.7 Å or more apart and hardly couple, so they would be paramagnetic at all but the lowest temperatures.", "Beside the open 4f shell of trivalent Ce, the gap in r²SCAN+rVV10 usually opens at the 4f levels, and one of this size was typically a third of HSE06's in our tests."]}, "run_times": {"this_property": ["r²SCAN+rVV10 single point with electric field gradients (16 atoms, 108 k-points, spin-polarised): 56 s on 16 vCPUs (Intel Xeon)."]}}